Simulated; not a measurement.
{"formula": "MgSn(BO3)2", "space_group": "R-3", "property": "point defect", "of": {"defect": "Mg on Sn's site"}, "method": {"name": "DD-RSH-CAM supercell at one k-point, with the atoms held where r²SCAN left them after a search in PBEsol, and corrected for its size", "program": "VASP 6.6.1, with our DFT code for the band gap and the permittivities, and pydefect 0.10.1 for the correction", "known_error": "This sort of defect wasn't checked systematically, but donors' levels deeper than 0.1 eV were 0.4 eV from measured ones on average, and anion vacancies' 0.2 eV."}, "notes": ["Charges from +2 to −2 were calculated, in a supercell of 110 atoms whose images lie 10.3 Å apart. There, at one mean-value k-point, away from Γ, VASP relaxed 18 defect structures with PBEsol, and then, with r²SCAN, the best at each charge that the defect held. A relaxation stops, often at its first step in the second functional, once it is predicted to gain under 4 meV more in the first or 8 meV in the second, and that gain is counted. One that runs out of steps may have up to 50 meV left. The size correction (after Kumagai and Oba) uses a static permittivity of 7.4 to 8.4 by axis.", "Each charge's spin was chosen at a k-point that splits degenerate levels, and in PBEsol unless another came close there, so a higher one may be the true one. Only the nearest neighbours are listed, so longer bonds may be left out.", "In our tests on nine oxides of Zn, Cd or main-group metals, DD-RSH-CAM's gap was always wider than the measured one, by 0.7 eV on average. So this gap may be too wide, and levels may lie nearer one edge or both than is given.", "The remaining notes are on the crystal's structure and ground state.", "The gap in r²SCAN is typically 20 to 30% too narrow, by our tests."], "caution": "Some of these results are doubtful; see the notes after them.", "values": {"host_band_gap_eV": 7.85, "stable_charges": null, "transition_levels": [{"charges": "+1/-1", "above_valence_band_eV": null, "below_conduction_band_eV": null}, {"charges": "-1/-2", "above_valence_band_eV": 3.3, "below_conduction_band_eV": 4.56}]}, "structure": {"cell": {"a": 4.715, "c": 14.937}, "sites": [["Mg", "3a", 0, 0, 0], ["Sn", "3b", 0, 0, 0.5], ["B", "6c", 0, 0, 0.248], ["O", "18f", 0.0024, 0.2932, 0.2485]], "relaxed_in": "r²SCAN", "starting_structure": "a calculated one from the Materials Project"}, "ground_state": {"method": "r²SCAN", "program": "our DFT code", "energy_above_hull_meV_per_atom": 0, "magnetic_order": "none"}, "notes_on_the_results": {"notes": ["VASP then ran DD-RSH-CAM on five of the defect's structures and on the perfect cell, with the atoms held. Those are the states that were stable in r²SCAN or might become so, and the hybrid hasn't tested any other charge. The valence-band top is the perfect cell's highest level, moved by r²SCAN's step from its k-point to the true top, and the gap of 7.9 eV is DD-RSH-CAM's by our DFT code. These values leave out spin–orbit coupling, which hardly changes the ground state's gap. DD-RSH-CAM's share of exact exchange falls from 100% at short range to 32% at long range, which is the inverse of the crystal's electronic permittivity, and is half way between at 0.3 Å.", "The study in r²SCAN has these doubts. At a charge of +1, but for the move of the valence-band top to HSE06's, holes are bound hardly more deeply than in the perfect crystal, if at all, and may lie on the host. So that charge isn't counted. By this method a hole also traps itself in the perfect crystal, by 0.70 eV, so no more than the rest of its depth binds it to the defect. Whether a charge more positive than −1 is stable isn't known, since that turns on an energy that this method can't give. The hybrid ran only on its structures, so a level beside a charge of +1 isn't settled here either.", "As the Fermi level rises through the gap, the defect's charge seems to go from +1 to −1, then −2. (+1/−1) isn't settled, and came out 1.74 eV above the valence-band top and 6.11 eV below the conduction-band bottom. It takes more than one electron at once (negative U), and there the charge 0 lies 0.13 eV higher. (−1/−2) lies 3.30 eV above the valence-band top and 4.56 eV below the conduction-band bottom.", "Counting from the valence-band top, the study from r²SCAN's energies, in HSE06's gap of 5.8 eV, has (+1/−1) unsettled at 0.96 eV; (−1/−2) at 2.53 eV. That puts (−1/−2) 3.31 eV below HSE06's conduction-band bottom. That study's energy at a charge of −1 isn't plain r²SCAN's, whose self-interaction tends to spread a carrier. The trapped hole's energy is taken from its orbital, as calculated in the same structure without that carrier. Not all of that study's levels are settled.", "At a charge of −2, it has 6 O at 2.11 Å, where Sn had 6 O at 2.07 Å. At a charge of −1, with one unpaired electron and 82% of the atoms' spin on one O, it has 6 O at 2.01 to 2.34 Å, where Sn had 6 O at 2.07 Å. At a charge of +1, with three unpaired electrons and 75% of the atoms' spin on three O, it has 6 O at 2.10 Å, where Sn had 6 O at 2.07 Å.", "At a charge of 0, DD-RSH-CAM leaves a force of 4.9 eV/Å, net of any in the perfect cell, on an atom of a localised state that misses being stable by 0.13 eV, so that state might gain up to some tenths of an eV by relaxing. With self-interaction taken out, the study in r²SCAN traps a hole 2.53 eV from the valence-band top, at a charge of −1. Methods can differ by half an eV or more on such a carrier, even on one structure."]}, "run_times": {"this_property": ["Our DFT code, r²SCAN DFPT permittivity and Born charges with their ground state (10 atoms, 100 k-points, further k-points of its own for the field's response): 7 s on 16 vCPUs (AMD EPYC).", "Our DFT code, RPA@r²SCAN dielectric matrix at one q-point with its ground state (10 atoms, 9 k-points, 860 empty bands, 150 eV screening cutoff): 9 s on 4 vCPUs (AMD EPYC).", "Our DFT code, DD-RSH-CAM single point (10 atoms, 4×4×4 k-mesh): 15 s on 16 vCPUs (AMD EPYC).", "Our DFT code, DD-RSH-CAM's screened stand-in single point with band energies (10 atoms, 4×4×4 k-mesh, bands at 1 k-point): 15 s on 16 vCPUs (AMD EPYC).", "Our DFT code, r²SCAN single point (10 atoms, 100 k-points): 6 s on 4 vCPUs (AMD EPYC).", "Our DFT code, HSE06 single point with band energies (10 atoms, 4×4×4 k-mesh, bands at 1 k-point): 15 s on 16 vCPUs (AMD EPYC).", "Our DFT code, r²SCAN single point with band energies (10 atoms, 200 k-points, bands at 4 k-points): 8 s on 4 vCPUs (AMD EPYC).", "Our DFT code, r²SCAN DFPT Γ-point phonons, permittivity and Born charges with their ground state (10 atoms, 100 k-points, further k-points of its own for the field's response): 16 s on 16 vCPUs (AMD EPYC).", "pydefect, finite-size charge corrections, 27 runs: 2 to 13 s each on 4 vCPUs, summing to 1.7 min.", "Its runs, timed or not, include those on the perfect crystal, and the semilocal search for the defect's structures."]}}